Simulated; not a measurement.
{"formula": "Ag2Si2O5", "space_group": "Pbcn", "property": "Seebeck coefficient against doping and temperature", "of": {"carriers": "electrons"}, "method": {"name": "Boltzmann equation at a constant relaxation time, on HSE06's bands with spin–orbit coupling, as our own script fitted them to its levels and r²SCAN's", "program": "The DFT code and BoltzTraP2 26.3.1", "known_error": "In our only tests with gaps over 1 eV in r²SCAN, on three oxides and TiCoSb, whose gaps reach 2.2 eV, it fell short of all 14 measured coefficients, typically by a third. Our checks add no k-points between the lines that a note describes, so a value can occasionally be off by several times what they show, above all where many bands cross near an edge, as in a supercell."}, "notes": ["Each mass is that of one parabolic band with as many electrons and the same conductivity or Seebeck coefficient.", "The values without an axis are for grains of all orientations side by side.", "While one sign of carrier conducts, the coefficient depends on how the relaxation time changes with energy, and not on its length. The second set of values has scattering in proportion to the density of states, which in doped crystals missed measurements by more, nearly always falling short, and sometimes had the wrong sign.", "The highest power factor is sought among the dopings of 10¹⁷ to 10²¹ per cm³ that give the coefficient the carriers' own sign, and leave the Fermi level within 0.5 eV of the gap.", "Doping only moves the Fermi level in the static crystal's bands, which is crude at 10²¹ per cm³. Phonon drag and polarons are left out, and whether the crystal can be so doped or so heated isn't calculated.", "The remaining notes are on the crystal's structure and ground state.", "r²SCAN puts Cu's and Ag's filled d levels too high, so such a compound's gap is typically 0.8 to 1.5 eV too narrow, and can close."], "structure": {"cell": {"a": 6.337, "b": 4.922, "c": 16.201}, "sites": [["Ag", "8d", 0.1163, 0.2285, 0.0384], ["Si", "8d", 0.1076, 0.2352, 0.8381], ["O", "4c", 0, 0.7037, 0.25], ["O", "8d", 0.0453, 0.3041, 0.586], ["O", "8d", 0.1751, 0.0855, 0.3434]], "relaxed_in": "r²SCAN", "starting_structure": "a calculated one from the Materials Cloud three-dimensional crystals database, as copied in the data set Massive Atomic Diversity"}, "values": {"net_doping_per_cm3": [1e+18, 1e+19, 1e+20, 1e+21], "seebeck_coefficient_microvolt_per_K": {"300 K": [-432, -239, -84, -20], "600 K": [-524, -327, -147, -40], "900 K": [-577, -380, -192, -60]}, "seebeck_coefficient_with_scattering_by_density_of_states_microvolt_per_K": {"300 K": [-386, -196, -54, -11], "600 K": [-473, -278, -104, -21], "900 K": [-523, -326, -141, -34]}, "seebeck_coefficient_by_axis_microvolt_per_K": {"a": {"300 K": [-433, -240, -86, -26], "600 K": [-526, -330, -151, -50], "900 K": [-584, -386, -200, -71]}, "b": {"300 K": [-434, -241, -86, -26], "600 K": [-527, -331, -152, -50], "900 K": [-585, -388, -202, -71]}, "c": {"300 K": [-430, -237, -82, null], "600 K": [-517, -320, -138, null], "900 K": [-562, -364, -172, null]}}, "conductivity_over_relaxation_time_1e18_per_ohm_m_s": {"300 K": [0.044, 0.44, 4.2, 30], "600 K": [0.042, 0.42, 4.1, 30], "900 K": [0.04, 0.4, 3.9, 29]}, "conductivity_over_relaxation_time_by_axis_1e18_per_ohm_m_s": {"a": {"300 K": [0.05, 0.5, 4.8, 40], "600 K": [0.049, 0.49, 4.7, 40], "900 K": [0.047, 0.47, 4.6, 40]}, "b": {"300 K": [0.039, 0.39, 3.8, 33], "600 K": [0.038, 0.38, 3.7, 33], "900 K": [0.037, 0.37, 3.6, 33]}, "c": {"300 K": [0.044, 0.44, 4.0, null], "600 K": [0.041, 0.41, 3.8, null], "900 K": [0.037, 0.37, 3.4, null]}}, "fermi_level_above_the_conduction_band_bottom_eV": {"300 K": [-0.06, 0.0, 0.12, 0.48], "600 K": [-0.19, -0.06, 0.1, 0.47], "900 K": [-0.33, -0.15, 0.06, 0.47]}, "conductivity_mass_in_electron_masses": {"300 K": [0.63, 0.64, 0.67, 0.95], "600 K": [0.66, 0.67, 0.69, 0.95], "900 K": [0.7, 0.7, 0.73, 0.97]}, "seebeck_mass_in_electron_masses": {"300 K": [0.62, 0.62, 0.64, 0.68], "600 K": [0.63, 0.63, 0.64, 0.68], "900 K": [0.64, 0.64, 0.65, 0.68]}, "highest_power_factor_over_relaxation_time_1e10_W_per_m_K2_s": {"300 K": 3.2, "600 K": 8.9, "900 K": 15}, "doping_at_that_power_factor_per_cm3": {"300 K": 4e+19, "600 K": 1e+20, "900 K": 2e+20}, "seebeck_coefficient_at_that_power_factor_microvolt_per_K": {"300 K": -132, "600 K": -137, "900 K": -146}, "gap_of_these_bands_eV": 2.83}, "ground_state": {"method": "r²SCAN", "program": "dft", "energy_above_hull_meV_per_atom": 40, "magnetic_order": "none"}, "notes_on_the_results": {"notes": ["The bands are r²SCAN's, corrected by a fit to HSE06's own levels at 35 k-points. Near the edges the fit misses a point that is left out of it by about 2 meV, on average.", "The bands have a gap of 2.83 eV, against a gap of 1.64 eV in r²SCAN with spin–orbit coupling.", "The sums count the calculated bands' states within 1.2 eV of the band edges, with BoltzTraP2's limit on the Fermi function's argument (fd._FD_XMAX) set to 60. For the second set, our script finds the mean squared velocity at each energy in bins of 0.005 meV, on up to eight randomly shifted k-meshes.", "BoltzTraP2 interpolated the bands from 396 k-points that symmetry leaves distinct, and misses further points near the edges by about 1 meV. The crystal's lattice planes lie up to 16.2 Å apart, so each k-point near a band edge was put on a line of 16 across the zone, at right angles to those planes. As a check, the sums were repeated with lines of half as many, and with a Fourier series that is smoother from one line to the next, each time with other random shifts. That changes the given tables of Seebeck coefficients and conductivities by 5% or less, with a coefficient's size taken as at least 86 μV/K and at most 500. Any that it changes by over 5%, or doesn't give, is null, as is an axis's coefficient wherever its conductivity is. So is any mass or power factor that rests on one, or itself changes by over 10%, or whose best doping isn't settled."]}, "run_times": {"this_property": ["r²SCAN+SOC single point with band energies, 7 runs (36 atoms, 24 k-points): from 25 s (bands at 5 k-points) to 2.1 min (bands at 37 k-points) on 16 vCPUs (Intel Xeon), summing to 7.0 min.", "Gaussian-process model of a hybrid's correction to the bands, 3 runs: 1 to 3 s each on 4 vCPUs, summing to 5 s.", "HSE06+SOC single point with band energies, 5 runs (36 atoms, 8 k-points, bands at 6 k-points, light settings): 86 s to 4.3 min each on 32 vCPUs, summing to 12 min.", "r²SCAN+SOC single point with band energies, 6 runs (36 atoms, 24 k-points): from 67 s (bands at 49 k-points) to 4.1 min (bands at 50 k-points) on 16 vCPUs (Intel Xeon), summing to 15 min.", "BoltzTraP2, band interpolation and Boltzmann transport, 3 runs (36 atoms, 22 bands): from 16 s (214 irreducible k-points) to 32 s (396 irreducible k-points) on 4 vCPUs (AMD EPYC), summing to 73 s.", "Together these used 12 vCPU-hours."]}}